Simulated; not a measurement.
{"formula": "Bi8Ti4O21", "space_group": "C2", "property": "band gap under pressure", "method": {"name": "r²SCAN, from cells of slightly less and more volume with the shape and atoms relaxed, at 0 K", "program": "dft", "known_error": "In our tests of r²SCAN on nine mostly stiff crystals without moments, the gap's dE/d ln V was on average 1.0 eV from the measured one and its dE/dP 7 meV per GPa, though a soft crystal's error per GPa can be many times that."}, "notes": ["The slopes leave out spin–orbit coupling, which can change them.", "The remaining notes are on the crystal's structure and ground state.", "The gap in r²SCAN is typically 20 to 30% too narrow, by our tests."], "caution": "Some of these results are doubtful; see the notes after them.", "values": {"gap_slope_with_pressure_meV_per_GPa": 27.3, "gap_slope_with_log_volume_eV": -2.06, "least_direct_gap_slope_with_log_volume_eV": -0.7, "hydrostatic_bulk_modulus_GPa": 75.5}, "structure": {"cell": {"a": 59.196, "b": 5.489, "c": 5.446, "beta": 95.14}, "sites": [["Bi", "4c", 0.0369, 0, 0.0368], ["Bi", "4c", 0.0369, 0.5001, 0.535], ["Bi", "4c", 0.118, 0.4759, 0.5875], ["Bi", "4c", 0.1181, 0.9787, 0.1379], ["Bi", "4c", 0.1612, 0.4806, 0.13], ["Bi", "4c", 0.1613, 0.9791, 0.6786], ["Bi", "4c", 0.2117, 0.5643, 0.7088], ["Bi", "4c", 0.2481, 0.5048, 0.2457], ["Ti", "2a", 0, 0.545, 0], ["Ti", "2b", 0, 0.045, 0.5], ["Ti", "4c", 0.0711, 0.0503, 0.5717], ["Ti", "4c", 0.0711, 0.5501, 0.0669], ["Ti", "4c", 0.2095, 0.0574, 0.2053], ["O", "4c", 0.0051, 0.3325, 0.2596], ["O", "4c", 0.0051, 0.8326, 0.2504], ["O", "4c", 0.0326, 0.097, 0.6012], ["O", "4c", 0.0326, 0.5971, 0.9623], ["O", "4c", 0.0612, 0.3011, 0.2877], ["O", "4c", 0.0613, 0.8011, 0.3315], ["O", "4c", 0.0688, 0.3609, 0.7741], ["O", "4c", 0.0689, 0.8607, 0.8599], ["O", "4c", 0.1004, 0.0623, 0.5383], ["O", "4c", 0.1004, 0.558, 0.1579], ["O", "4c", 0.1395, 0.2545, 0.372], ["O", "4c", 0.1397, 0.2564, 0.8747], ["O", "4c", 0.1396, 0.7561, 0.3965], ["O", "4c", 0.1399, 0.7578, 0.8989], ["O", "4c", 0.1778, 0.5605, 0.7375], ["O", "4c", 0.1805, 0.0643, 0.1012], ["O", "4c", 0.2105, 0.8982, 0.5121], ["O", "4c", 0.2126, 0.3785, 0.3767], ["O", "4c", 0.2216, 0.7943, 0.0211], ["O", "4c", 0.223, 0.28, 0.9474], ["O", "4c", 0.2477, 0.599, 0.662]], "relaxed_in": "r²SCAN", "starting_structure": "a guess, made by putting other elements into another crystal's structure, and relaxing or resizing it with learned potentials"}, "ground_state": {"method": "r²SCAN", "program": "dft", "energy_above_hull_meV_per_atom": 5, "band_gap_eV": 1.95, "band_gap_with_spin_orbit_eV": 1.9, "magnetic_order": "none"}, "notes_on_the_results": {"notes": ["With 2% less and more volume (steps of 0.02 in ln V), and the shape and atoms relaxed, the pressure changes by +1.61 and −1.41 GPa, which is a bulk modulus of 75.5 GPa. Each 1% of volume changes a by 0.42%, b by 0.35% and c by 0.22%, and the angles too.", "The r²SCAN gap changes by +39 meV when squeezed and by −44 meV when stretched, so dE/d ln V is −2.06 eV and dE/dP is 27.3 meV per GPa.", "The least direct gap changes by +17 meV when squeezed and by −11 meV when stretched, so its dE/d ln V is −0.70 eV and its dE/dP is 9.2 meV per GPa.", "Its elastic constants didn't settle whether the structure is mechanically stable, and these results are for it with its symmetry kept.", "A slope of under 1 eV in the volume is within the method's error, so even its sign is unsure."]}, "run_times": {"this_property": ["r²SCAN relaxation in a fixed cell, 7 runs (66 atoms, 49 k-points): from 2.7 min (7 steps) to 5.1 min (9 steps) on 16 vCPUs (AMD EPYC), summing to 28 min.", "r²SCAN single point with band energies, 3 runs (66 atoms, 25 k-points, bands at 42 k-points): 66 to 77 s each on 16 vCPUs (AMD EPYC), summing to 3.6 min.", "Together these used 8.4 vCPU-hours."]}}